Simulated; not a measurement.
{"formula": "TcHICl6", "space_group": "P1", "property": "relaxed structure and formation energy", "method": {"name": "r²SCAN+rVV10", "program": "dft", "known_error": "On molecular and organic crystals with hydrogen in our tests, none with a Hubbard U, it put 14 formation energies 0.1 eV per atom below their measured enthalpies, and made volumes 5% too small, on average. Its competing phases and elements may have used any of our builds. Put on one zero, their energies agreed within 0.13 meV per atom in nine of ten, but about one magnetic run in fifty ended in another state."}, "notes": ["The values with spin–orbit coupling rest on a further run, with no atom moved and the spins started along c. All the others leave it out.", "The hull is built from a list of measured and predicted phases of these elements, in the same method. Most of those were relaxed by a learned potential and then loosely by DFT, which in a few left the potential's cell as it was.", "In our tests the cohesive energies of 22 transition metals missed by 0.4 eV per atom on average, and a compound carries its elements' errors in proportion.", "The density takes Tc's mass number as 98.", "A label such as Cl1 counts that element's sites, in the structure's order.", "Our list of phases has no other structure of this formula, so none was compared.", "Technetium has no stable isotope, so this crystal is radioactive.", "Its gap is called direct or indirect in the zone of the magnetic cell, which is twice as large as the crystal's primitive cell and folds its bands.", "Without a U, the gap in r²SCAN+rVV10 of a compound with moments on an open d shell can be several times too narrow.", "r²SCAN+rVV10 can choose the wrong magnetic order, or give one to a crystal that really has none."], "structure": {"cell": {"a": 6.127, "b": 6.145, "c": 7.658, "alpha": 87.74, "beta": 84.48, "gamma": 59.97}, "sites": [["Tc", "1a", 0, 0, 0], ["H", "1a", 0.4982, 0.0185, 0.0273], ["I", "1a", 0.829, 0.3233, 0.5044], ["Cl", "1a", 0.0195, 0.7139, 0.8127], ["Cl", "1a", 0.2452, 0.7205, 0.1974], ["Cl", "1a", 0.336, 0.0162, 0.8433], ["Cl", "1a", 0.6249, 0.0199, 0.1694], ["Cl", "1a", 0.6918, 0.341, 0.8318], ["Cl", "1a", 0.9462, 0.3474, 0.1772]], "relaxed_in": "r²SCAN+rVV10", "before_relaxation": {"source": "a calculated one from the Alexandria database", "space_group": "P1", "cell": {"a": 6.389, "b": 6.753, "c": 7.937, "alpha": 87.06, "beta": 81.59, "gamma": 61.94}, "sites": [["Tc", "1a", 0, 0, 0], ["H", "1a", 0.5008, 0.015, 0.0265], ["I", "1a", 0.8457, 0.2849, 0.5077], ["Cl", "1a", 0.0297, 0.7425, 0.8123], ["Cl", "1a", 0.2056, 0.7505, 0.1938], ["Cl", "1a", 0.3372, 0.0171, 0.8551], ["Cl", "1a", 0.624, 0.0111, 0.1598], ["Cl", "1a", 0.7333, 0.309, 0.8337], ["Cl", "1a", 0.9291, 0.3164, 0.1827]]}}, "values": {"formation_energy_eV_per_atom": -0.739, "energy_above_hull_meV_per_atom": 35, "cohesive_energy_eV_per_atom": 2.77, "band_gap_eV": 1.53, "gap_is_direct": false, "least_direct_gap_eV": 1.57, "density_g_per_cm3": 2.93, "volume_Å3_per_atom": 27.61, "magnetic_order": "antiferromagnetic", "kind_of_order_is_decided_in_this_method": true, "net_moment_μB_per_formula_unit": 0.0, "formation_energy_with_spin_orbit_eV_per_atom": -0.741, "band_gap_with_spin_orbit_eV": 1.44, "dimensions_of_bonding": 1, "is_polar": true, "nearest_neighbours_Å": {"H–Cl": 1.4, "Tc–Cl": 2.26, "I–Cl": 2.56}, "neighbours": {"Tc": "6 Cl at 2.26 to 2.48 Å [TcCl₆ octahedron, angles 82 to 97°]", "H": "1 Cl at 1.40 Å, facing 1 Cl at 1.81 Å (Cl–H···Cl 180°)", "I": "2 Cl at 2.56 Å (175° apart)", "Cl1 and Cl2": "1 Tc at 2.26 to 2.27 Å", "Cl3": "1 H at 1.81 Å (bonded to another atom) and 1 Tc at 2.33 Å", "Cl4": "1 H at 1.40 Å and 1 Tc at 2.48 Å", "Cl5 and Cl6": "1 Tc at 2.43 to 2.44 Å and 1 I at 2.56 Å (Tc–Cl–I 114 to 115°)"}, "lowest_mixture_of_other_formulas": [{"formula": "TcCl4", "space_group": "Pbca", "share_of_atoms": 0.556, "formation_energy_eV_per_atom": -1.039, "structure_is_from": "the Materials Project"}, {"formula": "HCl", "space_group": "Cmc2_1", "share_of_atoms": 0.222, "formation_energy_eV_per_atom": -0.632, "structure_is_from": "the Materials Project"}, {"formula": "ICl", "space_group": "P2_1/c", "share_of_atoms": 0.222, "formation_energy_eV_per_atom": -0.251, "structure_is_from": "the Materials Project"}], "energy_above_that_mixture_meV_per_atom": 35}, "notes_on_the_results": {"notes": ["DFT reaches this structure both by itself and after a learned potential has taken the relaxation's first steps. No distortion of lower symmetry was looked for, except any that an order of spins or orbitals brings, so the crystal may be unstable against one.", "The strongest bonds, judged by their lengths, form chains, and the shortest contact between those is H–Cl at 1.81 Å. Between atoms other than H it is Cl–Cl at 3.20 Å.", "The formation energy is relative to hcp Tc, H₂ molecules, solid I₂ and Cl₂ molecules."]}, "run_times": {"relaxation_and_ground_state": ["The learned potential PET-MAD, first guess at the structure, which DFT may not use (9 atoms): 10 s on 4 vCPUs (AMD EPYC).", "r²SCAN+rVV10 single point, 20 runs (spin-polarised): from 4 s (9 atoms, 48 k-points, light settings) to 23 s (9 atoms, 108 k-points, light settings) on 16 vCPUs, summing to 3.2 min.", "r²SCAN+rVV10 single point (9 atoms, 48 k-points, light settings): 16 s on 4 vCPUs (Intel Xeon).", "r²SCAN+rVV10 relaxation, 6 runs (spin-polarised): from 17 s (9 atoms, 32 k-points, 2 steps) to 53 s (9 atoms, 168 k-points, 2 steps) on 16 vCPUs, summing to 3.2 min.", "r²SCAN+rVV10 single point with band energies, 3 runs (18 atoms, spin-polarised): from 17 s (12 k-points, bands at 13 k-points) to 35 s (84 k-points, bands at 110 k-points) on 16 vCPUs, summing to 84 s.", "r²SCAN+rVV10+SOC single point with band energies (18 atoms, 12 k-points, bands at 13 k-points): 31 s on 16 vCPUs (Intel Xeon).", "Together these used 2.3 vCPU-hours."]}}